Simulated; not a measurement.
{"material": "amorphous SiO₂/largely crystalline HfO₂ with an oxide layer of 75% Nb and 25% Zr", "family": "dipole layers between amorphous silica and largely crystalline hafnia", "design": {"dopant": "Nb", "codopant": "Zr", "share": 25}, "added_cations_1e14_per_cm2": {"Nb": 5.44, "Zr": 1.81}, "method": "Learned potentials made this structure. NEP89 quenched the two films, and PET-MAD relaxed them, and then, with every mass set to 25 u, melted the middle of the stack at 5000 K, held it at 3200 K for 4.5 ps, cooled it to 1400 K in 9 ps and then to 100 K, and relaxed it. r²SCAN at 500 eV (PAW, Γ point, dipole correction) then relaxed it for up to 12 steps, towards 0.12 eV/Å. Atoms tagged 0 stayed where the potentials put them, and those tagged 2 moved as one body. The undoped stacks' and crystalline oxides' values were calculated beforehand in the DFT code, with the same PAW files. A threshold shift is the vacuum step of a blank, which is the same stack with a layer of HfO₂, less this stack's.", "check_against_measurements": "This method missed its check: for six elements, differences between mean shifts were 0.32 V off, where 0.25 was allowed and predicting no change gives 0.44. That supports a large change's direction, and not its size. The other quantities are unchecked. No measured shift was compared for Nb. No measured shift was compared for Zr.", "limits": "There is no silicon channel, gate metal or fixed charge, and the layer was put at the interface by hand. The potentials have no explicit long-range electrostatics. PET-MAD's energies favour large dipoles more than r²SCAN's do, so it probably exaggerates differences between layers. The slab's free faces can set its gap. The melt's height is fixed by an assumed volume for each oxide, which the added thickness mostly repeats.", "note": "This is one small glass. Its step scatters from glass to glass by 0.6 to 1.2 V, depending on the layer, so only the mean of many is a prediction. A state's shares are as the DFT code divides it among the atoms, and another division would give other shares.", "zero_of_the_shifts": "The blank only adds HfO₂ to HfO₂, which should shift nothing, yet its vacuum step lies 0.26 ± 0.05 V from that of the stack with no layer, for an unknown cause. So the zero of these shifts is unsure by about that much, and those from the blank were mostly more negative than the measured ones. This layer's mean shift is negative from the blank and positive from the stack with no layer, so the calculation doesn't show which way it moves a threshold.", "threshold_shift_of_all_cells_V": {"mean": -0.156, "standard_error": 0.06, "cells": 126, "mean_from_the_stack_with_no_layer": 0.112}, "r2SCAN": {"vacuum_step_hafnia_less_silica_eV": -1.198, "slab_gap_eV": 3.302, "highest_filled_state_shares": {"O": 0.95, "Si": 0.0, "Hf": 0.05, "Nb": 0.0, "Zr": 0.0}, "lowest_empty_state_shares": {"O": 0.31, "Si": 0.0, "Hf": 0.04, "Nb": 0.64, "Zr": 0.0}, "threshold_shift_V": -0.098, "largest_force_left_eV_per_angstrom": 0.087, "dopants": {"Nb": {"effective_coordination_number": 4.55, "oxygen_bond_angstrom": 1.903, "share_of_its_oxygens_on_Si": 0.12, "share_of_its_oxygens_on_Hf": 0.5}, "Zr": {"effective_coordination_number": 4.96, "oxygen_bond_angstrom": 2.066, "share_of_its_oxygens_on_Si": 0.36, "share_of_its_oxygens_on_Hf": 0.18}}, "Si_O_Si_bridges": 44, "oxygens_on_one_Si": 8, "O_O_bonds": 0}, "structure_from_the_learned_potentials": {"cell_angstrom": [10.5, 10.5, 30.0], "elements": "O O Si O O O O Si O O O Si O O O Si O Si Si O O O O O O O Si O Si Si O O O Si O O Si O Si O Si O O O O Si O O Si O Si O O O O Si O O Si O O Si Si O O Si Si O Si Si O O O O Hf O O O O O O O O O Hf Hf O Hf Hf O O Hf O Hf O O O Hf O Hf Hf O O O O O O Hf Hf O O O Hf Hf O O Hf O Hf O O Hf O O O Hf O O O O Hf Hf O Hf O O O Hf O O O O Hf Hf O O Nb Nb O O O O O O Nb Nb O O Zr O O O O Nb O O O O O Nb Zr", "tags": "100010011000011001001011001001101010111110011001111100111000010011110011221211122212221211122112112121212221221112121211222212211112221121112121111111111111111111111111111", "positions_angstrom": [[6.333, 9.1, 10.063], [10.329, 9.98, 5.618], [3.38, 1.358, 6.321], [6.757, 5.049, 8.515], [0.921, 9.482, 10.019], [6.169, 8.656, 5.818], [4.841, 9.188, 8.0], [0.569, 7.422, 12.576], [5.668, 5.537, 10.906], [3.032, 5.545, 5.393], [8.821, 7.913, 5.694], [7.364, 7.682, 6.361], [7.902, 3.769, 6.546], [8.262, 7.359, 10.368], [2.833, 2.245, 10.343], [0.332, 0.782, 6.436], [10.494, 8.426, 7.726], [4.077, 2.114, 9.315], [10.331, 9.633, 8.816], [9.469, 2.91, 8.542], [8.84, 4.778, 10.292], [4.723, 3.605, 9.142], [5.974, 4.137, 13.156], [5.017, 0.837, 9.782], [10.488, 4.592, 6.838], [1.016, 7.548, 5.427], [10.019, 3.773, 9.816], [3.54, 8.05, 6.055], [9.413, 3.357, 6.982], [6.168, 5.681, 12.475], [10.215, 0.909, 12.782], [0.295, 0.471, 8.04], [10.43, 2.85, 11.063], [10.304, 8.426, 6.096], [5.372, 6.724, 13.378], [1.853, 0.997, 6.001], [2.218, 9.336, 10.991], [10.357, 6.347, 11.594], [2.934, 1.721, 11.872], [7.782, 5.913, 12.442], [0.248, 2.406, 12.574], [9.912, 2.078, 6.114], [6.963, 6.157, 6.058], [6.536, 3.139, 10.83], [0.82, 4.622, 9.307], [3.625, 4.202, 6.159], [1.872, 6.428, 7.558], [1.924, 8.059, 11.937], [7.689, 8.494, 9.415], [3.618, 9.091, 10.216], [5.999, 4.36, 9.818], [2.514, 0.161, 11.902], [3.558, 1.579, 7.928], [3.666, 2.724, 5.47], [4.422, 2.133, 12.352], [4.934, 9.716, 9.519], [3.21, 1.059, 16.168], [4.324, 0.111, 5.854], [2.386, 6.914, 6.075], [5.187, 4.408, 6.527], [7.48, 7.823, 7.961], [1.442, 6.231, 15.361], [4.714, 9.126, 6.399], [2.556, 3.998, 7.383], [9.984, 8.565, 12.866], [8.816, 6.119, 11.205], [5.945, 2.705, 12.295], [1.878, 2.487, 12.848], [6.7, 4.818, 6.904], [1.29, 4.928, 7.794], [10.123, 3.365, 13.718], [8.804, 9.682, 9.33], [6.381, 5.778, 24.543], [1.131, 8.532, 22.782], [2.662, 3.413, 19.461], [1.122, 5.804, 22.591], [4.26, 3.356, 15.101], [0.762, 2.319, 19.595], [4.522, 7.171, 18.72], [4.635, 8.534, 22.77], [4.633, 0.559, 22.585], [6.381, 0.528, 24.538], [9.792, 7.097, 20.126], [2.878, 5.779, 24.536], [9.883, 9.652, 23.08], [8.129, 1.815, 24.175], [2.923, 7.149, 20.697], [8.13, 7.064, 24.172], [1.269, 0.564, 20.453], [3.098, 9.2, 16.924], [6.412, 1.836, 20.634], [4.631, 1.817, 24.169], [4.629, 3.282, 22.78], [4.76, 0.631, 20.456], [6.441, 7.132, 20.353], [9.88, 8.217, 24.607], [4.991, 9.465, 14.147], [8.014, 0.384, 20.394], [6.378, 8.219, 24.594], [4.65, 5.994, 20.43], [4.63, 7.069, 24.164], [7.603, 9.828, 18.783], [6.378, 2.969, 24.604], [3.034, 1.823, 20.613], [1.126, 3.28, 22.779], [9.878, 5.775, 24.543], [8.137, 8.529, 22.782], [10.013, 7.74, 17.909], [9.876, 4.399, 23.072], [9.877, 2.967, 24.6], [6.276, 3.475, 17.23], [6.385, 4.635, 20.939], [8.11, 6.01, 20.414], [2.877, 4.4, 23.072], [1.78, 10.359, 18.652], [2.884, 8.218, 24.593], [3.022, 8.525, 19.141], [9.884, 0.526, 24.551], [6.313, 3.308, 19.276], [1.198, 9.671, 14.882], [2.878, 2.968, 24.599], [2.884, 9.651, 23.068], [8.136, 0.553, 22.594], [4.632, 5.804, 22.587], [9.93, 10.205, 20.836], [1.129, 1.815, 24.171], [2.885, 0.527, 24.536], [4.55, 4.33, 19.235], [2.951, 6.843, 15.5], [6.337, 9.854, 21.042], [4.737, 0.189, 17.138], [6.381, 4.4, 23.074], [8.127, 3.276, 22.78], [1.128, 7.066, 24.171], [9.828, 4.603, 20.904], [4.917, 1.66, 18.587], [8.128, 5.803, 22.59], [1.108, 6.161, 20.459], [2.773, 4.697, 20.986], [2.908, 9.783, 20.891], [1.126, 0.557, 22.59], [1.311, 7.534, 18.812], [6.387, 9.652, 23.069], [6.436, 8.234, 18.522], [8.052, 4.553, 19.012], [8.648, 2.087, 19.412], [1.57, 10.335, 16.57], [6.453, 0.07, 14.293], [6.111, 0.95, 15.875], [2.748, 3.36, 17.457], [5.723, 5.892, 15.894], [8.85, 1.182, 15.247], [9.802, 3.511, 17.208], [1.569, 4.584, 15.352], [9.426, 2.869, 15.427], [5.974, 4.115, 15.595], [4.767, 9.7, 18.969], [0.946, 6.603, 13.886], [4.743, 7.577, 15.152], [5.718, 8.737, 16.642], [8.081, 7.144, 18.174], [7.834, 3.813, 15.121], [7.868, 9.434, 14.342], [2.492, 2.972, 15.757], [1.043, 4.748, 19.024], [0.302, 6.687, 16.427], [10.341, 9.508, 17.083], [0.89, 1.768, 15.844], [6.772, 1.517, 13.018], [9.792, 3.555, 19.103], [9.856, 10.047, 14.131]]}, "structure_after_r2SCAN": {"cell_angstrom": [10.5, 10.5, 30.0], "elements": "O O Si O O O O Si O O O Si O O O Si O Si Si O O O O O O O Si O Si Si O O O Si O O Si O Si O Si O O O O Si O O Si O Si O O O O Si O O Si O O Si Si O O Si Si O Si Si O O O O Hf O O O O O O O O O Hf Hf O Hf Hf O O Hf O Hf O O O Hf O Hf Hf O O O O O O Hf Hf O O O Hf Hf O O Hf O Hf O O Hf O O O Hf O O O O Hf Hf O Hf O O O Hf O O O O Hf Hf O O Nb Nb O O O O O O Nb Nb O O Zr O O O O Nb O O O O O Nb Zr", "tags": "100010011000011001001011001001101010111110011001111100111000010011110011221211122212221211122112112121212221221112121211222212211112221121112121111111111111111111111111111", "positions_angstrom": [[6.341, 9.078, 10.068], [10.329, 9.98, 5.618], [3.38, 1.358, 6.321], [6.757, 5.049, 8.515], [0.921, 9.5, 10.022], [6.169, 8.656, 5.818], [4.841, 9.188, 8.0], [0.645, 7.425, 12.637], [5.663, 5.566, 10.885], [3.032, 5.545, 5.393], [8.821, 7.913, 5.694], [7.364, 7.682, 6.361], [7.902, 3.769, 6.546], [8.304, 7.349, 10.34], [2.869, 2.238, 10.338], [0.332, 0.782, 6.436], [10.494, 8.426, 7.726], [4.102, 2.105, 9.306], [10.331, 9.633, 8.816], [9.469, 2.91, 8.542], [8.894, 4.77, 10.341], [4.723, 3.605, 9.142], [6.009, 4.185, 13.13], [5.053, 0.833, 9.763], [10.488, 4.592, 6.838], [1.016, 7.548, 5.427], [10.04, 3.741, 9.833], [3.54, 8.05, 6.055], [9.413, 3.357, 6.982], [6.172, 5.727, 12.446], [10.309, 0.881, 12.926], [0.295, 0.471, 8.04], [10.438, 2.77, 11.057], [10.304, 8.426, 6.096], [5.374, 6.784, 13.334], [1.853, 0.997, 6.001], [2.231, 9.356, 10.981], [10.366, 6.407, 11.649], [2.99, 1.725, 11.865], [7.783, 5.961, 12.433], [0.3, 2.366, 12.582], [9.912, 2.078, 6.114], [6.963, 6.157, 6.058], [6.557, 3.17, 10.804], [0.834, 4.597, 9.309], [3.625, 4.202, 6.159], [1.872, 6.428, 7.558], [1.94, 8.085, 11.92], [7.701, 8.488, 9.413], [3.624, 9.1, 10.2], [5.99, 4.379, 9.809], [2.563, 0.17, 11.892], [3.558, 1.579, 7.928], [3.666, 2.724, 5.47], [4.48, 2.143, 12.348], [4.95, 9.708, 9.517], [3.386, 1.158, 16.16], [4.324, 0.111, 5.854], [2.386, 6.914, 6.075], [5.187, 4.408, 6.527], [7.48, 7.823, 7.961], [1.586, 6.284, 15.358], [4.714, 9.126, 6.399], [2.556, 3.998, 7.383], [10.102, 8.529, 13.136], [8.849, 6.134, 11.22], [5.99, 2.75, 12.279], [1.931, 2.5, 12.818], [6.7, 4.818, 6.904], [1.29, 4.928, 7.794], [10.207, 3.408, 13.677], [8.803, 9.686, 9.324], [6.462, 5.964, 24.51], [1.212, 8.718, 22.749], [2.715, 3.579, 19.453], [1.204, 5.99, 22.558], [4.391, 3.465, 15.111], [0.79, 2.472, 19.618], [4.621, 7.286, 18.681], [4.716, 8.72, 22.738], [4.715, 0.745, 22.553], [6.463, 0.714, 24.505], [9.893, 7.3, 20.137], [2.96, 5.965, 24.504], [9.965, 9.838, 23.047], [8.211, 2.001, 24.142], [3.009, 7.303, 20.647], [8.211, 7.25, 24.14], [1.334, 0.694, 20.394], [3.268, 9.317, 16.927], [6.466, 2.006, 20.686], [4.712, 2.003, 24.136], [4.711, 3.468, 22.747], [4.851, 0.77, 20.422], [6.54, 7.287, 20.31], [9.962, 8.403, 24.574], [5.12, 9.554, 14.118], [8.086, 0.574, 20.361], [6.46, 8.405, 24.562], [4.745, 6.128, 20.386], [4.712, 7.255, 24.131], [7.668, 10.035, 18.731], [6.46, 3.155, 24.571], [3.111, 1.944, 20.496], [1.208, 3.466, 22.747], [9.959, 5.961, 24.51], [8.218, 8.715, 22.749], [10.136, 7.916, 17.783], [9.957, 4.585, 23.04], [9.959, 3.153, 24.567], [6.366, 3.662, 17.243], [6.504, 4.809, 20.906], [8.226, 6.2, 20.403], [2.959, 4.586, 23.04], [1.702, 10.415, 18.573], [2.966, 8.404, 24.561], [3.115, 8.648, 19.094], [9.966, 0.712, 24.519], [6.466, 3.441, 19.293], [1.52, 9.77, 14.816], [2.96, 3.154, 24.567], [2.965, 9.837, 23.036], [8.218, 0.739, 22.562], [4.713, 5.99, 22.554], [9.991, 10.39, 20.808], [1.21, 2.001, 24.139], [2.967, 0.713, 24.504], [4.642, 4.423, 19.264], [3.076, 6.915, 15.555], [6.434, 10.008, 21.0], [4.935, 0.314, 17.122], [6.462, 4.586, 23.041], [8.209, 3.462, 22.747], [1.209, 7.252, 24.138], [9.918, 4.781, 20.874], [5.145, 1.751, 18.554], [8.21, 5.989, 22.558], [1.185, 6.334, 20.425], [2.842, 4.871, 20.959], [2.974, 9.936, 20.833], [1.208, 0.743, 22.558], [1.391, 7.665, 18.737], [6.469, 9.838, 23.036], [6.554, 8.389, 18.513], [8.174, 4.768, 18.965], [8.623, 2.304, 19.377], [1.775, 10.441, 16.492], [6.581, 0.16, 14.264], [6.24, 1.097, 15.817], [2.891, 3.404, 17.476], [5.895, 6.034, 15.832], [8.958, 1.286, 15.309], [9.929, 3.61, 17.19], [1.678, 4.643, 15.43], [9.548, 2.958, 15.406], [6.104, 4.237, 15.586], [4.856, 9.814, 18.958], [1.171, 6.523, 13.837], [4.855, 7.677, 15.134], [5.851, 8.86, 16.623], [8.229, 7.352, 18.133], [7.935, 3.876, 15.106], [7.977, 9.521, 14.392], [2.64, 3.052, 15.764], [1.111, 4.909, 18.981], [0.407, 6.796, 16.356], [10.382, 9.594, 16.706], [1.048, 1.844, 15.803], [6.872, 1.587, 12.969], [9.87, 3.735, 19.068], [10.004, 10.045, 14.365]]}, "run_times": ["melt and quench of 2 cells with the learned potential PET-MAD, 64 runs (171 atoms): 4,089 to 6,558 s each on 4 vCPUs (AMD EPYC).", "r²SCAN relaxation, 128 runs (171 atoms): 105 to 1,025 s each on 16 vCPUs (AMD EPYC, Intel Xeon).", "HSE06 single point, 4 runs (171 atoms): 503 to 756 s each on 16 vCPUs (AMD EPYC)."]}